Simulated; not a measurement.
{"formula": "Tm2S3", "space_group": "R-3c", "property": "dielectric response", "method": {"name": "r²SCAN perturbation theory, at 0 K", "program": "our DFT code", "known_error": "In our tests against measurements, in r²SCAN, electronic permittivities of main-group and closed-shell compounds were typically 4% too high (65 crystals), and static ones under 20 were 4% off (85, mostly measured at room temperature), but no tested crystal had 4f in the core without being an oxide."}, "notes": ["The indices and the reflectance, at normal incidence, hold well below the gap and above the vibrations, and the polarisability is by Clausius and Mossotti's relation. A single permittivity is a mean over directions, and the single index and the reflectance follow from the mean electronic permittivity. The principal indices are listed lowest first, and the birefringence is their spread.", "Tensors have x along a and y in the plane of a and b, and a Born tensor is that of the atom at its site's listed position, with a row for each direction of the field.", "The listed frequencies are harmonic, at Γ and transverse, with each degenerate set given once. Stability away from Γ wasn't calculated.", "The remaining notes are on the crystal's structure and ground state.", "A real form can lie above another if it is made at high pressure or temperature. DFT can also misrank two forms, as r²SCAN puts rutile above anatase, and hcp Co above bcc.", "Tm is calculated as trivalent, with its 4f electrons held in the core, so their moment and levels are left out. Its PAW file is pslibrary's, regenerated with an added f projector that was set by agreement with VASP.", "The gap in r²SCAN is usually too narrow, but the 4f levels that are left out, above all Pr's and Tb's, can really lie inside a wide gap, and make the real one narrower still."], "caution": "The crystal's structure or ground state is in some doubt; see the notes after the results.", "structure": {"cell": {"a": 6.762, "c": 18.261}, "sites": [["Tm", "12c", 0, 0, 0.1506], ["S", "18e", 0.3031, 0, 0.25]], "relaxed_in": "r²SCAN", "starting_structure": "a measured one from the Crystallography Open Database"}, "values": {"static_permittivity": 14.8, "electronic_permittivity": 5.62, "ionic_permittivity": 9.2, "refractive_index": 2.37, "principal_refractive_indices": [2.36, 2.376, 2.376], "birefringence": 0.016, "reflectance_below_the_gap": 0.165, "electronic_polarisability_Å3_per_formula_unit": 17.4, "static_permittivity_tensor": [[14.9, 0, 0], [0, 14.9, 0], [0, 0, 14.7]], "electronic_permittivity_tensor": [[5.64, 0, 0], [0, 5.64, 0], [0, 0, 5.57]], "born_charges_e": [{"site": "Tm", "mean": 3.93, "tensor": [[3.99, 0.21, 0], [-0.21, 3.99, 0], [0, 0, 3.81]]}, {"site": "S", "mean": -2.62, "tensor": [[-2.89, 0, 0], [0, -2.42, 0.81], [0, 1.0, -2.54]]}], "infrared_active_frequencies_cm-1": [95, 156, 166, 234, 248, 280], "permittivity_that_each_adds": [0.34, 1.83, 3.11, 2.6, 1.19, 0.13], "other_optical_frequencies_cm-1": [72, 88, 94, 137, 156, 159, 181, 245, 272, 302, 315, 341], "highest_polar_longitudinal_frequency_cm-1": 340}, "ground_state": {"method": "r²SCAN", "program": "our DFT code", "energy_above_hull_meV_per_atom": 14, "magnetic_order_without_4f_moments": "none"}, "notes_on_the_results": {"notes": ["Of the 9.20 that the ions add to the mean permittivity, 3.11 comes from the vibration at 166 cm⁻¹ (kinetic energy 84% S and 16% Tm), 2.60 from that at 234 cm⁻¹ (91% S) and 1.83 from that at 156 cm⁻¹ (84% S and 16% Tm). The lowest vibration that adds 0.1 or more is at 95 cm⁻¹ (94% Tm), and adds 0.34. The polar vibrations' mean frequency, weighted by what each adds and taken over inverse squares, is 177 cm⁻¹.", "The lowest optical vibration's kinetic energy is 89% Tm and 11% S, and the highest one's 100% S.", "The structure's symmetry forbids piezoelectricity.", "The remaining notes are on the crystal's structure and ground state.", "The crystal lies 14 meV per atom above another structure of this formula, a measured one (COD 1537163) in space group Ia-3."]}, "run_times": {"this_property": ["Our DFT code, r²SCAN DFPT Γ-point phonons, permittivity and Born charges with their ground state (10 atoms, 50 k-points, 72-point k-mesh for the field's response in a reduced basis): 1.7 min on 16 vCPUs (Intel Xeon)."]}}